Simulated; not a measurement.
{"formula": "Ni2Si", "space_group": "P-62m", "property": "orbital make-up of the electronic states", "method": {"name": "r²SCAN, with Löwdin's projections of the states", "program": "our DFT code", "known_error": "In our tests on 61 crystals, our DFT code and VASP agreed within 0.05 eV on a centre and 1 point on a share nine times in ten, but another choice of orbitals often changes a share by 10 to 60% of itself, and typically moves a centre by 0.1 eV, or by 0.3 for an early metal's d and 0.7 for a metal's p."}, "notes": ["Our DFT code projects the states on free atoms' orbitals, made orthogonal by Löwdin's method, and our own script averages over energy, so counts and shares are approximate.", "A shell's centre is the mean energy of the middle 80% of its filled states, over all its element's atoms, and its marks are the means around their 10% and 90% points. Its count includes its share of the bonds, so a formally empty shell has one too.", "Energies are from the Fermi level, and states are counted down to −12 eV, or −17 for Si 3p. A shell may have gaps between its marks, so its centre is a mean and needn't be a level. Weight in a distant band can pull a mark far out, and the centre too.", "Densities of states are of both spins, and are converged to about 5%, except beside narrow peaks and in dips. Those at the Fermi level are averaged over about 0.1 eV, so beside a steep edge they take in its tail.", "The rest of the states lies in shells that aren't named, such as most elements' outer s, or in no orbital, as between the atoms. Most metals' empty p shells aren't projected on, so their neighbours' counts and shares take in part of that weight."], "values": {"filled_shells": {"Ni 3d": {"electrons_per_atom": 8.9, "centre_eV": -2.25, "lower_mark_eV": -4.4, "upper_mark_eV": -0.8}, "Si 3p": {"electrons_per_atom": 3.1, "centre_eV": -4.98, "lower_mark_eV": -8.3, "upper_mark_eV": -1.8}}, "states_at_the_fermi_level_per_eV_per_atom": 0.3, "mean_states_per_eV_per_atom_in_ranges_from_the_fermi_level": {"−1.5 to 0 eV": 1.44, "−0.3 to 0 eV": 0.4, "0 to 0.3 eV": 0.27, "0 to 1.5 eV": 0.28}, "shares_at_the_fermi_level_percent": {"Ni 3d": 68, "Si 3p": 20, "the rest": 11}, "states_at_the_fermi_level_per_eV_per_atom_of_its_element": {"Ni 3d": 0.31, "Si 3p": 0.18}}, "structure": {"cell": {"a": 6.357, "c": 2.757}, "sites": [["Ni", "3f", 0.3764, 0, 0], ["Ni", "3g", 0.714, 0, 0.5], ["Si", "1a", 0, 0, 0], ["Si", "2d", "1/3", "2/3", 0.5]], "relaxed_in": "r²SCAN", "starting_structure": "a calculated one from the Open Quantum Materials Database"}, "ground_state": {"method": "r²SCAN", "program": "our DFT code", "energy_above_hull_meV_per_atom": 0, "magnetic_order": "none"}, "notes_on_the_results": {"notes": ["Within 1.5 eV of the Fermi level the density of states, per eV and atom and averaged over about 0.1 eV, is highest (2.85) at −1.20 eV. It stays above half of that from −1.68 to −0.88 eV. Within 1.5 eV of the Fermi level it is lowest (0.21) at +0.55 eV."]}, "run_times": {"this_property": ["Our DFT code, r²SCAN single point with density of states (9 atoms, 637 k-points, 3,456-point k-mesh for the density of states): 62 s on 4 vCPUs (AMD EPYC)."]}}